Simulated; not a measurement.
{"formula": "YN", "space_group": "Fm-3m", "property": "a U for most anions' p and metals' d shells, and the gap", "method": {"name": "ACBN0, starting from the crystal as relaxed in r²SCAN", "program": "Octopus 16.4; Quantum ESPRESSO 7.5", "run_in": "PBEsol+U by ACBN0", "as_run": ["Octopus calculated a U, less its J, for each shell below, from its own orbitals and occupations by ACBN0, self-consistently in PBEsol, without spin or spin–orbit coupling and with no atom moved."], "by_quantity": ["band gap: PBEsol with ACBN0's U's"], "in_general": "ACBN0 gives most anions' p shells and most metals' filled or filling d shells a U, from their Hartree–Fock energy, self-consistently in PBEsol without spin–orbit coupling. Its orbitals aren't orthogonalised, which can change gaps by 1 eV. A magnet starts from its ground state's order, and its orbitals' states aren't searched. On 67 crystals, four magnetic, our tests missed measured gaps by 0.5 eV on average, and by up to 2.4. Octopus calculates the U's and the bands, and Quantum ESPRESSO checks the gap with the same U's. Our own scripts read the gaps from them."}, "notes": ["Octopus calculated a U, less its J, for each shell below, from its own orbitals and occupations by ACBN0, self-consistently in PBEsol, without spin or spin–orbit coupling and with no atom moved.", "Hubbard U: Y 4d 2.00 and N 2p 6.10 eV. No other shell gets one. A state counts towards a U by its share on that shell, so the U is smaller, often by half, where the shell's band mixes with another.", "The band edges were sought on the k-mesh, and at the ground state's own edges and nearest valleys."], "structure": {"cell": {"a": 4.896}, "sites": [["Y", "4a", 0, 0, 0], ["N", "4b", 0.5, 0.5, 0.5]], "relaxed_in": "r²SCAN", "starting_structure": "a measured one from the Crystallography Open Database"}, "values": {"band_gap_by_ACBN0_in_eV": 1.67, "mean_U_of_the_most_electronegative_anion's_p_shell_by_ACBN0_in_eV": 6.1}, "notes_on_the_results": {"notes": ["Band gap: those U's give 1.67 eV (Quantum ESPRESSO, which checks it, gives 1.71 eV). It is indirect, and the least direct one is 2.27 eV. In plain PBEsol, on the same structure, there is no gap."]}, "run_times": {"this_calculation": ["Octopus, PBEsol ACBN0 self-consistent DFT+U ground state with a second run without U (2 atoms, 4×4×4 k-mesh, 20×20×20 real-space grid): 45 s on 16 vCPUs (AMD EPYC)."]}}